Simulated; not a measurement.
{"formula": "La6Co2Al", "space_group": "Immm", "property": "magnetic ground state among collinear orders", "method": {"name": "r²SCAN", "program": "dft", "known_error": "On metals of V to Ni other than oxides and halides in our tests, it told rightly whether a magnet has a net moment or is an antiferromagnet in 82 of 96, made strong magnets' net moments 14% too large on average, and gave moments to 13 of 22 that have no magnetic order. Its competing phases and elements may have used any of our builds. Put on one zero, their energies agreed within 0.13 meV per atom in nine of ten, but about one magnetic run in fifty ended in another state."}, "notes": ["r²SCAN puts the magnetic metals Cr, Fe and Co too low in energy beside many of their compounds, so one that has been made can seem unstable, most of all where that element is among its competing phases."], "structure": {"cell": {"a": 9.344, "b": 10.309, "c": 10.584}, "sites": [["La", "8l", 0, 0.3026, 0.225], ["La", "8m", 0.186, 0, 0.168], ["La", "8n", 0.2994, 0.3294, 0], ["Co", "4g", 0, 0.2393, 0], ["Co", "4i", 0, 0, 0.3462], ["Al", "2b", 0, 0.5, 0.5], ["Al", "2d", 0.5, 0, 0.5]], "relaxed_in": "r²SCAN", "starting_structure": "a calculated one from the Alexandria database"}, "values": {"magnetic_order": "none", "kind_of_order_is_decided_in_this_method": true, "net_moment_μB_per_formula_unit": 0.0}, "ground_state": {"method": "r²SCAN", "program": "dft", "energy_above_hull_meV_per_atom": 28}, "notes_on_the_results": {"notes": ["No lower state came from starting with parallel or opposed spins."]}}